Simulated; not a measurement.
{"formula": "PrRhGe3", "space_group": "I4mm", "property": "Bader charges", "method": {"name": "r²SCAN, with Bader's analysis of the density", "program": "our DFT code", "known_error": "In our tests on ten compounds of lanthanides with 4f in the core, our DFT code's charge on the lanthanide was 0.03 to 0.08 e higher than VASP's, and no other element's differed by more."}, "notes": ["Sites are numbered by element in the order of the structure's list, and are given only where an element's atoms differ by 0.05 e or more.", "A Bader charge is not an oxidation state: in a salt it's usually smaller, and in an alloy it also counts how the atoms share the space.", "Our own script averages the atoms' charges, and gives any maximum of the density on a bond between two like atoms of a non-metal or metalloid to those atoms.", "Electrons between the atoms, as in an electride, count as an atom's unless the density has a maximum there.", "The remaining notes are on the crystal's structure and ground state.", "Pr is calculated as trivalent, with its 4f electrons held in the core, so their moment and levels are left out. Its PAW file is pslibrary's, regenerated with an added f projector that was set by agreement with VASP."], "structure": {"cell": {"a": 4.418, "c": 10.046}, "sites": [["Pr", "2a", 0, 0, 0], ["Rh", "2a", 0, 0, 0.3404], ["Ge", "2a", 0, 0, 0.579], ["Ge", "4b", 0, 0.5, 0.2377]], "relaxed_in": "r²SCAN", "starting_structure": "a calculated one from the Materials Project"}, "values": {"mean_charges_e": {"Pr": 1.6, "Rh": -0.94, "Ge": -0.22}, "charges_of_unlike_sites_e": {"Ge1": -0.46, "Ge2": -0.1}, "mean_basin_volumes_Å3": {"Pr": 20.8, "Rh": 20.4, "Ge": 19.0}}, "ground_state": {"method": "r²SCAN", "program": "our DFT code", "energy_above_hull_meV_per_atom": 0, "magnetic_order_without_4f_moments": "none"}, "run_times": {"this_property": ["Our DFT code, r²SCAN single point with Bader charges (5 atoms, 864 k-points): 17 s on 4 vCPUs (AMD EPYC)."]}}